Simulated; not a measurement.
{"formula": "LaCuSn", "space_group": "P6_3/mmc", "property": "phonon-limited electrical resistivity", "method": {"name": "An attempt at harmonic phonons and their coupling to the electrons by linear response in PBEsol, with spin–orbit coupling", "program": "dft", "known_error": "In our tests on 16 heavy metals it gave 0.6 to 1.3 times the measured resistivities, and typically 0.85 times."}, "notes": ["The second relaxation has no spin–orbit coupling.", "It's in PBEsol since the DFT code's linear response in r²SCAN doesn't take spin–orbit coupling."], "caution": "The crystal's structure or ground state is in some doubt; see the notes after the results.", "values": {"resistivity_300K_microohm_cm": null}, "structure": {"cell": {"a": 4.559, "c": 8.394}, "sites": [["La", "2a", 0, 0, 0], ["Cu", "2c", "1/3", "2/3", 0.25], ["Sn", "2d", "1/3", "2/3", 0.75]], "relaxed_in": "r²SCAN", "starting_structure": "a calculated one from the Materials Project"}, "ground_state": {"method": "r²SCAN", "program": "dft", "energy_above_hull_meV_per_atom": 0, "magnetic_order": "none"}, "notes_on_the_results": {"notes": ["No value is given. In PBEsol it has an imaginary harmonic phonon, of 6.8i meV at Γ. The crystal may distort, or be held by its atoms' own motion, or the functional may be wrong. In that phonon, Cu has 79% of the atoms' mean square displacement and Sn 21%. That displacement is 100% along c. Of the mean square motion between Cu and its nearest neighbours (Sn), nearly all is across the bonds. The run stops at the first phonon past about 2.5i meV, so any that it hadn't reached may be more strongly imaginary. For the linear response, the crystal was first relaxed again in PBEsol, where its volume is 4.5% smaller and its cell's proportions change by 3%.", "The remaining notes are on the crystal's structure and ground state.", "Learned potentials relaxed some other structures of this formula and put them higher, and DFT didn't calculate them, so one may still be lower."]}, "run_times": {"this_property": ["PBEsol single point, 2 runs (6 atoms): 5 s (75 k-points) and 9 s (726 k-points) on 4 vCPUs (AMD EPYC).", "PBEsol relaxation (6 atoms, 320 k-points, 5 steps): 12 s on 4 vCPUs (AMD EPYC).", "PBEsol+SOC DFPT electron–phonon coupling with its ground state, Boltzmann resistivity and Eliashberg equations, stopped early after an imaginary phonon (6 atoms, 144 k-points, 18-point q-mesh): 2.7 min on 60 vCPUs (AMD EPYC).", "Together these used 2.7 vCPU-hours."]}}